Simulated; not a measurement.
{"formula": "K3LuV2O8", "space_group": "P-3m1", "property": "relaxed structure and formation energy", "method": {"name": "r²SCAN", "program": "dft", "known_error": "On oxides and halides in our tests, it missed measured formation enthalpies by 0.07 eV per atom and volumes by 1% on average. Its competing phases and elements may have used one too. Put on one zero, their energies agreed within 0.13 meV per atom in nine of ten, but about one magnetic run in fifty ended in another state."}, "notes": ["The hull is built from a list of measured and predicted phases of these elements, in the same method. Most of those were relaxed by a learned potential and then loosely by DFT, which in a few left the potential's cell as it was.", "In our tests the cohesive energies of 22 transition metals missed by 0.4 eV per atom on average, and a compound carries its elements' errors in proportion.", "A label such as K1 counts that element's sites, in the structure's order.", "The formation energy is relative to bcc K, hcp Lu (ferromagnetic in r²SCAN, unlike the real metal; the moments lower that metal by about 25 meV per Lu atom), bcc V and O₂ molecules.", "In a chromate or an alkali metal's vanadate, the gap in r²SCAN can be too wide, as four were by 15 to 23% in our tests."], "caution": "Some of these results are doubtful; see the notes after them.", "structure": {"cell": {"a": 5.866, "c": 7.486}, "sites": [["K", "1a", 0, 0, 0], ["K", "2d", "1/3", "2/3", 0.3179], ["Lu", "1b", 0, 0, 0.5], ["V", "2d", "1/3", "2/3", 0.7573], ["O", "2d", "1/3", "2/3", 0.9769], ["O", "6i", 0.1736, 0.8264, 0.6752]], "relaxed_in": "r²SCAN", "before_relaxation": {"source": "a measured one from the Crystallography Open Database", "space_group": "P-3m1", "cell": {"a": 5.855, "c": 7.578}, "sites": [["K", "1a", 0, 0, 0], ["K", "2d", "1/3", "2/3", 0.2942], ["Lu", "1b", 0, 0, 0.5], ["V", "2d", "1/3", "2/3", 0.7459], ["O", "2d", "1/3", "2/3", 0.964], ["O", "6i", 0.1743, 0.8257, 0.6702]]}}, "values": {"formation_energy_eV_per_atom": -2.797, "energy_above_hull_meV_per_atom": 0, "cohesive_energy_eV_per_atom": 5.58, "band_gap_eV": 3.8, "gap_is_direct": false, "least_direct_gap_eV": 3.89, "density_g_per_cm3": 3.89, "volume_Å3_per_atom": 15.93, "magnetic_order": "none", "dimensions_of_bonding": 3, "is_polar": false, "nearest_neighbours_Å": {"V–O": 1.64, "Lu–O": 2.2, "K–O": 2.55}, "neighbours": {"K1": "12 O (6 at 3.00 and 6 at 3.39 Å)", "K2": "10 O (1 at 2.55, 6 at 2.93 and 3 at 3.13 Å)", "Lu": "6 O at 2.20 Å [LuO₆ octahedron]", "V": "4 O (1 at 1.64 and 3 at 1.74 Å) [VO₄ tetrahedron]", "O1": "1 V at 1.64 Å and 4 K (1 at 2.55 and 3 at 3.39 Å)", "O2": "1 V at 1.74 Å, 1 Lu at 2.20 Å and 4 K (2 at 2.93, 1 at 3.00 and 1 at 3.13 Å)"}, "shortest_distances_of_other_pairs_Å": {"K–V": 3.29, "K–Lu": 3.65, "Lu–V": 3.9}, "lowest_mixture_of_other_formulas": [{"formula": "K4V2O7", "space_group": "C2/m", "share_of_atoms": 0.696, "formation_energy_eV_per_atom": -2.468, "structure_is_from": "the Materials Project"}, {"formula": "LuVO4", "space_group": "I4_1/amd", "share_of_atoms": 0.214, "formation_energy_eV_per_atom": -3.248, "structure_is_from": "the Materials Project"}, {"formula": "Lu2O3", "space_group": "Ia-3", "share_of_atoms": 0.089, "formation_energy_eV_per_atom": -3.86, "structure_is_from": "the Materials Project"}], "energy_above_that_mixture_meV_per_atom": -37}, "measured": ["Measured at an unlisted temperature: a = 5.855 Å and c = 7.578 Å (Kimani et al., Inorganic Chemistry, 2012; COD 4331329). The relaxed volume is 0.8% smaller. In the measured cell, the relaxed fractional coordinates put every atom within 0.18 Å of its measured place.", "Measured: volume 16.07 Å³/atom (293 K, diffraction)."], "notes_on_the_results": {"notes": ["A learned potential took the relaxation's first steps, and DFT finished it. Its relaxation looked for no distortion of lower symmetry, except any that an order of spins or orbitals brings. A separate calculation of its harmonic phonons, in the same method, gave an imaginary mode. That may mean that the crystal would distort at 0 K. These values are for the structure as given.", "Through its 6 O, Lu shares corners with 6 V. Through its 4 O, V shares corners with 3 Lu. That count leaves out K.", "Another structure of this formula, one built by analogy with a form of K₃NdV₂O₈, in space group P2_1/m, lies 1 meV per atom below the crystal, which counts as a tie, and has nearly the same volume.", "The relaxed crystal is itself among the listed phases, and the Materials Project or the COD lists a sample in its space group.", "No moments survive from a start with parallel spins.", "The band gap is indirect, from M to Γ. The least direct gap lies at Γ."]}, "run_times": {"relaxation_and_ground_state": ["r²SCAN single point, 2 runs (14 atoms): 11 s (48 k-points, spin-polarised) and 16 s (240 k-points) on 4 vCPUs (AMD EPYC).", "r²SCAN relaxation (14 atoms, 48 k-points, 6 steps): 13 s on 4 vCPUs (AMD EPYC).", "r²SCAN single point with band energies, 2 runs (14 atoms, 48 k-points): 9 s (bands at 9 k-points) and 11 s (bands at 38 k-points) on 4 vCPUs (AMD EPYC).", "Together these used 4.0 vCPU-minutes."]}}